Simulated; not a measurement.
{"formula": "BaSrAuN", "space_group": "Cmcm", "property": "Seebeck coefficient against doping and temperature", "of": {"carriers": "holes"}, "method": {"name": "Boltzmann equation at a constant relaxation time, on r²SCAN's bands with spin–orbit coupling and without rVV10", "program": "The DFT code and BoltzTraP2 26.3.1", "known_error": "In our tests on 18 doped crystals with gaps under 1 eV in r²SCAN, it missed 76 measured coefficients by 24 μV/K in the median, and nine in ten by under 100. Our checks add no k-points between the lines that a note describes, so a value can occasionally be off by several times what they show, above all where many bands cross near an edge, as in a supercell."}, "notes": ["The undoped values hang on the gap, and the coefficient above all on the assumption that electrons and holes have the same relaxation time.", "Each mass is that of one parabolic band with as many holes and the same conductivity or Seebeck coefficient. Those are of the holes alone, and count the undoped crystal's own among them.", "The values without an axis are for grains of all orientations side by side.", "While one sign of carrier conducts, the coefficient depends on how the relaxation time changes with energy, and not on its length. The second set of values has scattering in proportion to the density of states, which in doped crystals missed measurements by more, nearly always falling short, and sometimes had the wrong sign.", "Doping only moves the Fermi level in the static crystal's bands, which is crude at 10²¹ per cm³. Phonon drag and polarons are left out, and whether the crystal can be so doped or so heated isn't calculated.", "The remaining notes are on the crystal's structure and ground state.", "The ground state's two gaps alone don't show whether spin–orbit coupling has inverted the bands."], "caution": "Some of these results are doubtful; see the notes after them.", "structure": {"cell": {"a": 3.85, "b": 19.541, "c": 5.303}, "sites": [["Ba", "4c", 0, 0.1005, 0.25], ["Sr", "4c", 0, 0.2846, 0.25], ["Au", "4c", 0, 0.457, 0.25], ["N", "4c", 0, 0.6966, 0.25]], "relaxed_in": "r²SCAN+rVV10", "starting_structure": "a calculated one, made by putting other elements into a structure from the Materials Project or the Crystallography Open Database and relaxing it with the learned potential PET-OMat"}, "values": {"net_doping_per_cm3": [1e+18, 1e+19, 1e+20, 1e+21], "seebeck_coefficient_microvolt_per_K": {"300 K": [175, 332, 156, 35], "600 K": [-51, 11, 206, 101], "900 K": [-90, -80, 35, 152]}, "seebeck_coefficient_with_scattering_by_density_of_states_microvolt_per_K": {"300 K": [-100, 258, 117, -42], "600 K": [-160, -135, 89, 6], "900 K": [-165, -164, -132, 21]}, "seebeck_coefficient_by_axis_microvolt_per_K": {"a": {"300 K": [150, 327, 149, 1], "600 K": [-120, -65, 170, 61], "900 K": [-154, -149, -63, 105]}, "b": {"300 K": [-54, 299, 151, 38], "600 K": [-72, -33, 182, 93], "900 K": [-37, -30, 50, 144]}, "c": {"300 K": [324, 348, 164, 56], "600 K": [72, 137, 245, 127], "900 K": [2, 17, 146, 180]}}, "conductivity_over_relaxation_time_1e18_per_ohm_m_s": {"300 K": [0.11, 0.45, 4.0, 17], "600 K": [1.3, 1.3, 2.7, 14], "900 K": [3.9, 3.8, 3.6, 11]}, "conductivity_over_relaxation_time_by_axis_1e18_per_ohm_m_s": {"a": {"300 K": [0.15, 0.63, 5.5, 18], "600 K": [2.1, 1.9, 3.4, 14], "900 K": [6.6, 6.4, 5.1, 11]}, "b": {"300 K": [0.056, 0.15, 1.2, 5.6], "600 K": [0.59, 0.55, 0.87, 4.3], "900 K": [1.2, 1.2, 1.2, 3.3]}, "c": {"300 K": [0.11, 0.57, 5.3, 27], "600 K": [1.3, 1.3, 3.8, 23], "900 K": [3.9, 3.9, 4.4, 19]}}, "undoped_seebeck_coefficient_microvolt_per_K": {"300 K": -19, "600 K": -57, "900 K": -91}, "undoped_seebeck_coefficient_with_scattering_by_density_of_states_microvolt_per_K": {"300 K": -223, "600 K": -162, "900 K": -165}, "undoped_seebeck_coefficient_by_axis_microvolt_per_K": {"a": {"300 K": -50, "600 K": -126, "900 K": -155}, "b": {"300 K": -206, "600 K": -76, "900 K": -37}, "c": {"300 K": 171, "600 K": 65, "900 K": 0}}, "undoped_conductivity_over_relaxation_time_1e18_per_ohm_m_s": {"300 K": 0.1, "600 K": 1.3, "900 K": 3.9}, "undoped_conductivity_over_relaxation_time_by_axis_1e18_per_ohm_m_s": {"a": {"300 K": 0.14, "600 K": 2.1, "900 K": 6.7}, "b": {"300 K": 0.067, "600 K": 0.6, "900 K": 1.2}, "c": {"300 K": 0.089, "600 K": 1.3, "900 K": 3.9}}, "undoped_carriers_of_each_sign_per_cm3": {"300 K": 9.8e+17, "600 K": 1.8e+19, "900 K": 6.8e+19}, "fermi_level_below_the_valence_band_top_eV": {"300 K": [-0.09, -0.04, 0.03, 0.17], "600 K": [-0.12, -0.11, -0.03, 0.13], "900 K": [-0.16, -0.15, -0.1, 0.07]}, "conductivity_mass_in_electron_masses": {"300 K": [0.63, 0.64, 0.71, 1.7], "600 K": [1.1, 1.1, 1.1, 2.0], "900 K": [1.9, 1.9, 1.9, 2.6]}, "seebeck_mass_in_electron_masses": {"300 K": [1.5, 1.5, 1.4, 1.2], "600 K": [1.5, 1.5, 1.5, 1.8], "900 K": [2.0, 2.0, 2.0, 2.3]}, "highest_power_factor_over_relaxation_time_1e10_W_per_m_K2_s": {"300 K": 9.8, "600 K": 16, "900 K": 25}, "doping_at_that_power_factor_per_cm3": {"300 K": 8e+19, "600 K": 3e+20, "900 K": 1e+21}, "seebeck_coefficient_at_that_power_factor_microvolt_per_K": {"300 K": 171, "600 K": 155, "900 K": 152}, "gap_of_these_bands_eV": 0.17}, "ground_state": {"method": "r²SCAN+rVV10", "program": "dft", "energy_above_hull_meV_per_atom": 0, "magnetic_order": "none"}, "notes_on_the_results": {"notes": ["The undoped crystal's own electrons and holes change the coefficient by 10 μV/K or more up to 10¹⁹ per cm³ at 300 K, up to 10²⁰ at 600 K and up to 10²¹ at 900 K, and the second set's often at heavier doping and lower temperature too. Those values, of which some even have their sign reversed, hang on the gap, and on giving electrons and holes the same relaxation time. r²SCAN usually makes a gap too narrow.", "The bands have a gap of 0.17 eV, against a gap of 0.17 eV without spin–orbit coupling.", "Within 0.3 eV of their top, the valence bands have maxima at a point near k = (0.51, 0.01, 0.11) (4 valleys), at the zone-boundary point k = (0, 1, 0) (one valley, 0.21 eV lower) and at a point near k = (0.47, 0.16, 0) (one valley, 0.21 eV lower). Here k is in the reciprocal axes of the conventional cell. Valleys with a barrier of under 15 meV between them count as one. Where two bands cross, the interpolation can make the crossing look like a valley.", "The sums count the calculated bands' states within 1.2 eV of the band edges, with BoltzTraP2's limit on the Fermi function's argument (fd._FD_XMAX) set to 60. For the second set, our script finds the mean squared velocity at each energy in bins of 0.005 meV, on up to eight randomly shifted k-meshes.", "BoltzTraP2 interpolated the bands from 844 k-points that symmetry leaves distinct, and misses further points near the edges by about 1 meV. The crystal's lattice planes lie up to 9.8 Å apart, so each k-point near a band edge was put on a line of 16 across the zone, at right angles to those planes. As a check, the sums were repeated with lines of half as many, and with a Fourier series that is smoother from one line to the next, and on a coarser mesh of the interpolated bands, each time with other random shifts. That changes the given tables of Seebeck coefficients and conductivities by 2% or less, with a coefficient's size taken as at least 86 μV/K and at most 500.", "The highest power factor is sought among the dopings of 10¹⁷ to 10²¹ per cm³ that give the coefficient the carriers' own sign, and leave the Fermi level within 0.5 eV of the gap. At 900 K it is still rising at one of those limits.", "The remaining notes are on the crystal's structure and ground state.", "In r²SCAN+rVV10, a gap as narrow as this crystal's is often half the real one, or less."]}, "run_times": {"this_property": ["r²SCAN single point, 2 runs (8 atoms): 8 s (48 k-points) and 15 s (200 k-points) on 4 vCPUs (AMD EPYC).", "r²SCAN single point with band energies, 4 runs (8 atoms, 120 k-points): from 12 s (bands at 27 k-points) to 23 s (bands at 124 k-points) on 4 vCPUs (AMD EPYC), summing to 63 s.", "r²SCAN+SOC single point with band energies, 3 runs (8 atoms, 144 k-points): from 19 s (bands at 51 k-points) to 28 s (bands at 116 k-points) on 16 vCPUs (AMD EPYC), summing to 74 s.", "r²SCAN+SOC single point with band energies, 3 runs (8 atoms, 144 k-points): from 2.2 min (bands at 206 k-points) to 5.0 min (bands at 207 k-points) on 4 vCPUs (Intel Xeon), summing to 9.5 min.", "BoltzTraP2, band interpolation and Boltzmann transport, 4 runs (8 atoms, 10 bands): from 15 s (456 irreducible k-points) to 50 s (844 irreducible k-points) on 4 vCPUs (AMD EPYC), summing to 1.8 min.", "BoltzTraP2, band interpolation and search for valleys (8 atoms, 10 bands, 230 irreducible k-points): 4 s on 4 vCPUs (AMD EPYC).", "Together these used 71 vCPU-minutes."]}}